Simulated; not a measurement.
{"formula": "Sr4Zr4O11", "space_group": "P1", "property": "large polarons", "method": {"name": "r²SCAN, by Fröhlich's model and Feynman's solution of it, from the band masses, the Born charges and the vibrations at Γ", "program": "dft", "known_error": "In our tests on six simple semiconductors and halides, the electrons' coupling lay within 20% of the value that follows from measurements in five (listed by Devreese, arXiv:cond-mat/0004497) and was half of it in CuCl (whose measured phonon we took from memory), and holes, edges of d or f bands and compounds of Pb, Bi or Po weren't tested."}, "notes": ["Masses are in electron masses, at the polar phonons' energy from each band edge, and α is the Fröhlich coupling. The model leaves out short-range forces, which can trap a carrier whatever its α.", "Here k is in the reciprocal vectors of the cell that is given."], "caution": "Some of these results are doubtful; see the notes after them.", "structure": {"cell": {"a": 5.814, "b": 5.828, "c": 8.22, "alpha": 89.85, "beta": 89.99, "gamma": 90.02}, "sites": [["Sr", "1a", 0, 0, 0], ["Sr", "1a", 0.0069, 0.0442, 0.499], ["Sr", "1a", 0.5013, 0.5521, 0.4999], ["Sr", "1a", 0.5124, 0.4985, 0.0065], ["Zr", "1a", 0.0032, 0.5232, 0.7533], ["Zr", "1a", 0.0079, 0.5227, 0.2521], ["Zr", "1a", 0.5043, 0.0225, 0.7543], ["Zr", "1a", 0.5052, 0.0242, 0.253], ["O", "1a", 0.0782, 0.5422, 0.0039], ["O", "1a", 0.2235, 0.8064, 0.2934], ["O", "1a", 0.2296, 0.7948, 0.7117], ["O", "1a", 0.2938, 0.31, 0.289], ["O", "1a", 0.4327, 0.0345, 0.0045], ["O", "1a", 0.5735, 0.014, 0.5061], ["O", "1a", 0.7272, 0.7453, 0.7972], ["O", "1a", 0.7224, 0.7385, 0.2227], ["O", "1a", 0.7749, 0.2488, 0.7937], ["O", "1a", 0.7926, 0.2374, 0.2154], ["O", "1a", 0.9391, 0.5, 0.5057]], "relaxed_in": "r²SCAN", "starting_structure": "a calculated one from the Open Quantum Materials Database"}, "values": {"electron_frohlich_coupling": 2.45, "electron_polaron_binding_meV": 164, "electron_polaron_mass_m_e": 2.1, "hole_frohlich_coupling": 2.8, "hole_polaron_binding_meV": 191, "hole_polaron_mass_m_e": null, "mean_longitudinal_polar_phonon_meV": 65}, "ground_state": {"method": "r²SCAN", "program": "dft", "energy_above_hull_meV_per_atom": 58, "magnetic_order": "none"}, "notes_on_the_results": {"notes": ["ε∞ is 5.75 and ε₀ is 47.2, and 1/ε∞ − 1/ε₀, as a mean over directions, is 0.153. The longitudinal polar modes that screen most lie between 42 and 83 meV.", "Electrons, at a point near k = (−0.09, 0.08, 0.01): the conductivity mass is 1.1, and α uses ⟨√m⟩² = 1.2. Summed over the polar modes, α is 2.45, and with a mean phonon of 65 meV the length √(ħ/2mω) is 7.0 Å. The polaron is bound by 164 meV, and its mass is 2.1. With the band's anisotropy, the coupling adds to the polaron's mass, to first order, as α = 2.93 would in a round band. By direction and band, the masses run from about 0.70 to 5.5 or more, so one mass stands for them only roughly.", "Holes, at a point near k = (−0.33, 0.25, 0.02): the conductivity mass is 1.0, and α uses ⟨√m⟩² = 1.5. Summed over the polar modes, α is 2.80, and with a mean phonon of 66 meV the length √(ħ/2mω) is 6.2 Å. The polaron is bound by 191 meV, and its mass is 2.5. With the band's anisotropy, the coupling adds to the polaron's mass, to first order, as α = 4.30 would in a round band. By direction and band, the masses run from about 0.37 to 13 or more, so one mass stands for them only roughly. The band is no ellipsoid, and by a rough estimate its warping could change the polaron's mass by over a fifth. So the polaron's mass counts as no value.", "Each band within 0.12 eV of an edge is calculated out to 0.4 Å⁻¹ from it, and interpolated smoothly between the calculated directions. The conductivity mass is from the carriers' mean squared speed in those bands, by Boltzmann's weights. Their kT is set to two fifths of the phonons' energy, so that a parabolic band's current would be carried at that energy.", "For the coupling and the range of masses, a band is taken as a parabola in each direction, which understates α and the polaron's mass where it flattens further out. Where it doesn't reach the phonons' energy, the parabola is fitted where it comes nearest to that, and is rough. In the coupling, a split-off band counts by its Boltzmann factor at 300 K, or is left out if it's over 0.04 eV away and flat in some direction. A polaron's mass is the conductivity mass times the factor that Feynman's whole solution gives for the ellipsoid that best fits its band.", "With so narrow a calculated gap, ε∞ and a light band's mass can be far off, and the polarons' values with them.", "The remaining notes are on the crystal's structure and ground state.", "At its size, the gap in r²SCAN is typically 20 to 40% too narrow, by our tests, and can be under half the real one."]}, "run_times": {"this_property": ["r²SCAN DFPT Γ-point phonons, permittivity and Born charges with their ground state (19 atoms, 150 k-points, further k-points of its own for the field's response): 6.9 min on 16 vCPUs (Intel Xeon).", "r²SCAN single point with band energies, 8 runs (19 atoms, 90 k-points): from 14 s (bands at 1 k-point) to 66 s (bands at 393 k-points) on 16 vCPUs (Intel Xeon), summing to 3.9 min.", "r²SCAN single point with band energies (19 atoms, 90 k-points, bands at 393 k-points): 2.0 min on 4 vCPUs (Intel Xeon).", "Together these used 3.0 vCPU-hours."]}}